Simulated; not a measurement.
{"formula": "Cs4GeTe6", "space_group": "P2_1/c", "property": "effective masses", "method": {"name": "r²SCAN+rVV10 without spin–orbit coupling or phonons, as the bare bands' conductivity masses, averaged over each edge's carriers at 300 K", "program": "The DFT code and BoltzTraP2 26.3.1", "known_error": "We have no test on bands as narrow as its holes', whose masses depend strongly on the functional, and whose real carriers often hop as small polarons, while in our tests the electrons' masses of 12 semiconductors were 8% off HSE06's."}, "notes": ["A carrier's mass is the harmonic mean over directions.", "The distance to the next band is the least at one k-point, among the states within 0.1 eV of the edge.", "Spin–orbit coupling on its heavy atoms can change the masses markedly.", "Coordinates of k are in the reciprocal axes of the conventional cell.", "The remaining notes are on the crystal's structure and ground state.", "The gap in r²SCAN+rVV10 is typically 20 to 30% too narrow, by our tests."], "values": {"electron_mass_mₑ": 0.97, "electron_masses_by_direction_mₑ": {"along b": 0.67, "normal to the bc plane": 1.1, "along c": 1.5}, "electron_density_of_states_mass_mₑ": 1.4, "effective_density_of_conduction_states_at_300_K_per_cm3": 4e+19, "conduction_bottom_at": "near k = (0.06, 0, −0.36)", "distance_to_the_next_conduction_band_eV": 0.0, "hole_mass_mₑ": 5.3, "hole_masses_by_direction_mₑ": {"at 7° from a": 3.6, "along b": 6.5, "at 7° from the normal to the ab plane": 7.3}, "hole_density_of_states_mass_mₑ": 5.6, "effective_density_of_valence_states_at_300_K_per_cm3": 3.3e+20, "valence_top_at": "near k = (0.12, 0.01, 0.39)", "distance_to_the_next_valence_band_eV": 0.0}, "structure": {"cell": {"a": 7.861, "b": 13.988, "c": 17.822, "beta": 103.4}, "sites": [["Cs", "4e", 0.0183, 0.182, 0.3698], ["Cs", "4e", 0.1861, 0.6032, 0.4966], ["Cs", "4e", 0.3476, 0.0552, 0.7992], ["Cs", "4e", 0.4096, 0.5832, 0.9046], ["Ge", "4e", 0.2597, 0.1495, 0.1527], ["Te", "4e", 0.0224, 0.2217, 0.6648], ["Te", "4e", 0.0824, 0.0682, 0.5737], ["Te", "4e", 0.1433, 0.5048, 0.699], ["Te", "4e", 0.3414, 0.1595, 0.0216], ["Te", "4e", 0.4402, 0.7065, 0.2608], ["Te", "4e", 0.4887, 0.7052, 0.1123]], "relaxed_in": "r²SCAN+rVV10", "starting_structure": "a calculated one from the Materials Project"}, "ground_state": {"method": "r²SCAN+rVV10", "program": "dft", "energy_above_hull_meV_per_atom": 0, "magnetic_order": "none"}, "run_times": {"this_property": ["r²SCAN+rVV10 single point with band energies, 7 runs (44 atoms, 6 k-points): from 15 s (bands at 2 k-points) to 8.1 min (bands at 320 k-points) on 16 vCPUs, summing to 28 min.", "BoltzTraP2, band interpolation and Boltzmann transport (44 atoms, 18 bands, 592 irreducible k-points): 13 s on 4 vCPUs (AMD EPYC).", "Together these used 7.4 vCPU-hours."]}}